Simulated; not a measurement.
{"formula": "CuMnAu2O6", "space_group": "C2/c", "property": "relaxed structure and formation energy", "method": {"name": "r²SCAN+U (U = 3 eV on Cu and 1.7 eV on Mn)", "program": "our DFT code", "known_error": "On oxides, oxysalts and halides of mono- and divalent Cu in our tests, each left out of the fit of its elements' energies, it missed measured formation enthalpies by 0.02 eV per atom on average. Its competing phases and elements may have used one too. Put on one zero, their energies agreed within 0.13 meV per atom in nine of ten, but about one magnetic run in fifty ended in another state."}, "notes": ["A learned potential took the relaxation's first steps, and DFT finished it. No distortion of lower symmetry was looked for, except any that an order of spins or orbitals brings, so the crystal may be unstable against one.", "The values with spin–orbit coupling rest on a further run, with no atom moved and the spins started along c. All the others leave it out. In our tests on six compounds, our DFT code and VASP differed by 0.01 eV per atom on average in the coupling's effect on the formation energy.", "The hull is built from a list of measured and predicted phases of these elements, in the same method. Most of those were relaxed by a learned potential and then loosely by DFT, which in a few left the potential's cell as it was.", "The energies of the metals with a U, and of O₂, F₂ and Cl₂, each have a shift that is fitted to measured formation enthalpies.", "A label such as O1 counts that element's sites, in the structure's order.", "The formation energy is relative to Cu's fitted energy, Mn's fitted energy, fcc Au and O₂'s fitted energy.", "Our list of phases has no other structure of this formula, so none was compared.", "Its gap is called direct or indirect in the zone of the magnetic cell, which is twice as large as the crystal's primitive cell and folds its bands.", "In our tests on ten oxides and oxychlorides of divalent Cu, the gap in r²SCAN with a U missed measured ones by 0.4 eV on average, and was from 1.0 too narrow to 0.4 too wide.", "r²SCAN+U can choose the wrong magnetic order, or give one to a crystal that really has none.", "Where Cu is beyond divalent, the gap and the moments can be false: r²SCAN with a U gave both to LaCuO₃, whose films are paramagnetic metals (Wang et al., arXiv:2504.07369, 2025)."], "caution": "Some of these results are doubtful; see the notes after them.", "structure": {"cell": {"a": 9.844, "b": 9.395, "c": 4.982, "beta": 92.14}, "sites": [["Cu", "4e", 0, 0.0863, 0.25], ["Mn", "4e", 0, 0.5904, 0.25], ["Au", "8f", 0.2531, 0.1544, 0.7581], ["O", "8f", 0.1087, 0.2644, 0.9511], ["O", "8f", 0.1209, 0.0534, 0.5335], ["O", "8f", 0.102, 0.4451, 0.4394]], "relaxed_in": "r²SCAN+U (U = 3 eV on Cu and 1.7 eV on Mn)", "before_relaxation": {"source": "a calculated one from the Alexandria database", "space_group": "C2/c", "cell": {"a": 9.997, "b": 9.762, "c": 4.998, "beta": 90.98}, "sites": [["Cu", "4e", 0, 0.092, 0.25], ["Mn", "4e", 0, 0.5952, 0.25], ["Au", "8f", 0.2493, 0.1527, 0.7589], ["O", "8f", 0.1093, 0.2524, 0.9895], ["O", "8f", 0.1101, 0.0537, 0.5469], ["O", "8f", 0.1096, 0.4447, 0.4484]]}}, "values": {"formation_energy_eV_per_atom": -0.697, "energy_above_hull_meV_per_atom": 133, "band_gap_eV": 0.29, "gap_is_direct": false, "least_direct_gap_eV": 0.4, "density_g_per_cm3": 8.78, "volume_Å3_per_atom": 11.51, "magnetic_order": "antiferromagnetic", "kind_of_order_is_decided_in_this_method": true, "net_moment_μB_per_formula_unit": 0.0, "formation_energy_with_spin_orbit_eV_per_atom": -0.717, "band_gap_with_spin_orbit_eV": 0.32, "dimensions_of_bonding": 3, "is_polar": false, "nearest_neighbours_Å": {"Cu–O": 1.84, "Mn–O": 1.91, "Au–O": 1.93}, "neighbours": {"Cu": "6 O (2 at 1.84, 2 at 2.10 and 2 at 2.51 Å, the nearest two 161° apart)", "Mn": "6 O (2 at 1.91, 2 at 1.92 and 2 at 1.98 Å) [MnO₆ octahedron, angles 76 to 104°]", "Au": "5 O (4 at 1.93 to 2.09 and 1 at 2.74 Å) [AuO₄ square, angles 86 to 93°; 1 more O at 2.83 Å]", "O1": "1 Mn at 1.98 Å, 2 Au at 2.03 and 2.09 Å and 1 Cu at 2.51 Å", "O2": "2 Cu at 1.84 and 2.10 Å and 2 Au at 1.93 and 2.74 Å", "O3": "2 Mn at 1.91 and 1.92 Å and 1 Au at 2.00 Å"}, "shortest_distances_of_other_pairs_Å": {"Cu–Cu": 2.97, "Au–Au": 3.01, "Mn–Mn": 3.02, "Mn–Au": 3.35, "Cu–Au": 3.36, "Cu–Mn": 3.93}, "lowest_mixture_of_other_formulas": [{"formula": "Au2O3", "space_group": "Fdd2", "share_of_atoms": 0.5, "formation_energy_eV_per_atom": -0.233, "structure_is_from": "the Materials Project"}, {"formula": "MnO2", "space_group": "P4_2/mnm", "share_of_atoms": 0.3, "formation_energy_eV_per_atom": -1.836, "structure_is_from": "the Materials Project"}, {"formula": "CuO", "space_group": "C2/c", "share_of_atoms": 0.2, "formation_energy_eV_per_atom": -0.813, "structure_is_from": "the Materials Project"}], "energy_above_that_mixture_meV_per_atom": 133}, "notes_on_the_results": {"notes": ["Through its 6 O, Cu shares edges with 2 Cu and 4 Au, and corners with 2 Mn and 4 Au. Through its 6 O, Mn shares edges with 2 Mn, and corners with 2 Cu and 8 Au. Through its 5 O, Au shares edges with 2 Cu and 1 Au, and corners with 2 Cu, 4 Mn and 2 Au (Au–O–Au 108°).", "Occupations of the d shells' natural orbitals, out of 1 for each spin, with U = 3 eV on Cu and 1.7 eV on Mn: Cu, majority 1.00, 0.99 × 3, 0.96 and minority 1.00, 0.99 × 2, 0.98, 0.39; Mn, majority 0.99 × 3, 0.53 × 2 and minority 0.29 × 2, 0.12, 0.11, 0.10.", "The electrons with a U may settle in several states, and this is the lowest that a search found in this cell.", "Spin–orbit coupling changes the gap by at most a third, and on average narrows the direct gaps by under a third of the least one, so the bands are taken not to be inverted by it. Its band edges weren't searched for again with spin–orbit coupling, so its gap with that may be too wide."]}, "run_times": {"relaxation_and_ground_state": ["The learned potential PET-OMat, first guess at the structure, which DFT may not use (20 atoms): 12 s on 4 vCPUs (AMD EPYC).", "Our DFT code, r²SCAN+U single point, 8 runs (spin-polarised): from 25 s (20 atoms, 40 k-points) to 61 s (40 atoms, 12 k-points, light settings) on 4 vCPUs (AMD EPYC), summing to 5.4 min.", "Our DFT code, r²SCAN+U single point, 16 runs: from 13 s (20 atoms, 128 k-points, light settings) to 97 s (40 atoms, 192 k-points, spin-polarised) on 16 vCPUs (AMD EPYC), summing to 9.9 min.", "Our DFT code, r²SCAN+U search for the lowest filling of the orbitals, 2 runs (spin-polarised, light settings): 24 s (20 atoms, 12 k-points) and 67 s (40 atoms, 6 k-points) on 4 vCPUs (AMD EPYC).", "Our DFT code, r²SCAN+U relaxation, 3 runs (spin-polarised): from 33 s (20 atoms, 72 k-points, 6 steps) to 76 s (20 atoms, 160 k-points, 10 steps) on 16 vCPUs (AMD EPYC), summing to 2.9 min.", "Our DFT code, r²SCAN+U single point with band energies, 4 runs (40 atoms, spin-polarised): from 42 s (24 k-points, bands at 16 k-points) to 2.6 min (192 k-points, bands at 121 k-points) on 16 vCPUs (AMD EPYC), summing to 7.5 min.", "Our DFT code, r²SCAN+U+SOC single point with band energies (40 atoms, 24 k-points, bands at 16 k-points): 14 min on 16 vCPUs (AMD EPYC).", "Together these used 9.7 vCPU-hours."]}}